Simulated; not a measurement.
{"conductor": "AuAl2 (fluorite)", "space_group": "Fm-3m (225)", "shape": "a free-standing (100) film with both faces ending in Al", "atoms_in_the_bare_cut's_repeat": "Al12Au5", "nominal_thickness_nm_at_r²SCAN's_lattice": 1.7, "series": ["The (100) films of AuAl2 (fluorite) with both faces ending in Al", "Conductors' bare films of about 1.8 nm in thickness"], "about": "The ballistic conductance counts the channels that are open along the current, with the atoms at rest. It's the most that this perfect periodic structure could pass, with ideal contacts, and isn't a resistivity: a real line conducts far less once it's longer than a mean free path, and roughness can scatter its surface's states most.", "method": "Plane-wave PAW DFT in VASP, in r²SCAN, PBEsol, RPBE and PBEsol+SOC, at 450 eV, with the datasets Al and Au, about 15 Å of vacuum and no dipole correction. The structure is r²SCAN's, and in PBEsol and RPBE it's scaled evenly to that method's own bulk volume, without being relaxed again. PBEsol+SOC adds spin–orbit coupling to PBEsol's converged potential, without further self-consistency. The self-consistent run, which gives the work function, has a Gaussian smearing of 0.06 eV, and k-points that span 60 Å or more. In its fixed potential we took the bands and their slopes at 562 k-points in r²SCAN, on a mesh that is 3 times as fine near the Fermi level. Our own script then continued each level linearly across its cell of that mesh, found the chemical potential at 300 K, and averaged the number of open channels over the electrons' energies. The bulk's values are calculated likewise, along the same direction. The nominal thickness is that of a layer that holds the conductor's atoms at the bulk's mean volume for an atom. The excess energy is at 0 K, over as much of the bulk crystal as its atoms make, with the rest as Al metal. That is a lower bound, as the conductor may form a richer compound before it can stand beside that element. 1 fΩ m² is 10⁻¹⁵ Ω m², and one quantum is 77.5 µS.", "structure_found_by": "It's a flat cut through the crystal. It keeps r²SCAN's bulk lattice along its plane, in the shortest repeat. PBEsol relaxed all its atoms, both as cut and from a shaken start with no symmetry. The shaken one ended no lower, to within 6 meV, so r²SCAN then relaxed the other. Longer repeats and other packings weren't searched, so it needn't be the lowest form, and a real film might reconstruct or break up. r²SCAN's relaxation has 0.1 eV of smearing, and k-points that span 40 Å or more. With those it also tried a start with parallel moments and one with mixed signs. No moment of 0.1 μB stayed that lowers the cell by 3 meV, so the final runs start with no spin.", "tests": "Our sums gave free electrons' exact conductance within 1% in one, two and three dimensions, but they can miscount at a node or a small gap, usually upwards, unless the mesh there is very fine. Several metals' bulk conductances are within about 1% of those that a second code, our DFT code, gave by another method, and CoSi's and CuAl2's within 3%. A finer mesh moved most tested bulks' by at most about 1%. In seven films, of Cu, Ru, Mo, NiAl, MoP, CoSi and NbAs, a cutoff of 600 eV, 5 Å more vacuum, denser k-points or a finer mesh for the bands moved r²SCAN's conductance by at most 1.1%, its excess energy by 0.4% and its work function by 0.03 eV (0.7%). ", "lab_check": "The conductance hasn't been checked against measurements. The work functions missed our check, on 24 clean faces of ten elements, in films of 1.5 nm or more, against Derry, Kern and Worth's recommended values (as arXiv:1902.07811 quotes them). On average r²SCAN's were 0.28 eV (5.9%) off, PBEsol's 0.20 eV (4.2%) and RPBE's 0.41 eV (8.7%), mostly too low, where our mark was 5%. Their changes between faces were 38 to 43% off, against a mark of 35%, though about 89% had the right sign.", "results": {"r²SCAN": {"ballistic_conductance_along": {"[011]": {"in_quanta_of_2e2_over_h_per_nm_of_width": 14.7, "per_area_of_the_cross_section_per_fOhm_m2": 0.67, "the_bulk's_per_fOhm_m2": 0.712, "over_the_bulk's": 0.94, "quanta_with_the_chemical_potential_shifted_by_eV": {"-0.2": 16.6, "-0.1": 16.4, "+0.1": 14.1, "+0.2": 13.6}, "conductivity_over_the_bulk's_if_all_states_had_one_lifetime": 0.812}, "[001]": {"in_quanta_of_2e2_over_h_per_nm_of_width": 16.5, "per_area_of_the_cross_section_per_fOhm_m2": 0.751, "the_bulk's_per_fOhm_m2": 0.734, "over_the_bulk's": 1.02, "quanta_with_the_chemical_potential_shifted_by_eV": {"-0.2": 17.7, "-0.1": 17.8, "+0.1": 15.8, "+0.2": 15.3}, "conductivity_over_the_bulk's_if_all_states_had_one_lifetime": 0.812}}, "density_of_states_at_the_chemical_potential_per_eV_and_atom_of_the_conductor": 0.389, "the_bulk's_density_of_states": 0.292, "work_function_eV": 4.4, "excess_energy_eV_per_atom": 0.22, "excess_energy_per_nominal_surface_J_m2": 1.66}, "PBEsol": {"lengths_scaled_by": 0.9993, "ballistic_conductance_along": {"[011]": {"in_quanta_of_2e2_over_h_per_nm_of_width": 15.6, "per_area_of_the_cross_section_per_fOhm_m2": 0.712, "the_bulk's_per_fOhm_m2": 0.717, "over_the_bulk's": 0.993, "quanta_with_the_chemical_potential_shifted_by_eV": {"-0.2": 17.1, "-0.1": 17.0, "+0.1": 14.6, "+0.2": 14.2}, "conductivity_over_the_bulk's_if_all_states_had_one_lifetime": 0.824}, "[001]": {"in_quanta_of_2e2_over_h_per_nm_of_width": 17.3, "per_area_of_the_cross_section_per_fOhm_m2": 0.791, "the_bulk's_per_fOhm_m2": 0.742, "over_the_bulk's": 1.07, "quanta_with_the_chemical_potential_shifted_by_eV": {"-0.2": 18.1, "-0.1": 18.4, "+0.1": 16.4, "+0.2": 16.0}, "conductivity_over_the_bulk's_if_all_states_had_one_lifetime": 0.824}}, "density_of_states_at_the_chemical_potential_per_eV_and_atom_of_the_conductor": 0.442, "the_bulk's_density_of_states": 0.302, "work_function_eV": 4.39, "excess_energy_eV_per_atom": 0.217, "excess_energy_per_nominal_surface_J_m2": 1.64}, "RPBE": {"lengths_scaled_by": 1.015, "ballistic_conductance_along": {"[011]": {"in_quanta_of_2e2_over_h_per_nm_of_width": 16.2, "per_area_of_the_cross_section_per_fOhm_m2": 0.728, "the_bulk's_per_fOhm_m2": 0.698, "over_the_bulk's": 1.04, "quanta_with_the_chemical_potential_shifted_by_eV": {"-0.2": 17.3, "-0.1": 17.4, "+0.1": 15.0, "+0.2": 14.4}, "conductivity_over_the_bulk's_if_all_states_had_one_lifetime": 0.836}, "[001]": {"in_quanta_of_2e2_over_h_per_nm_of_width": 17.8, "per_area_of_the_cross_section_per_fOhm_m2": 0.8, "the_bulk's_per_fOhm_m2": 0.727, "over_the_bulk's": 1.1, "quanta_with_the_chemical_potential_shifted_by_eV": {"-0.2": 18.1, "-0.1": 18.4, "+0.1": 16.7, "+0.2": 16.2}, "conductivity_over_the_bulk's_if_all_states_had_one_lifetime": 0.836}}, "density_of_states_at_the_chemical_potential_per_eV_and_atom_of_the_conductor": 0.473, "the_bulk's_density_of_states": 0.309, "work_function_eV": 4.27, "excess_energy_eV_per_atom": 0.191, "excess_energy_per_nominal_surface_J_m2": 1.4}, "PBEsol+SOC": {"lengths_scaled_by": 0.9993, "ballistic_conductance_along": {"[011]": {"in_quanta_of_2e2_over_h_per_nm_of_width": 13.7, "per_area_of_the_cross_section_per_fOhm_m2": 0.626, "the_bulk's_per_fOhm_m2": 0.666, "over_the_bulk's": 0.941, "quanta_with_the_chemical_potential_shifted_by_eV": {"-0.2": 14.2, "-0.1": 14.6, "+0.1": 13.2, "+0.2": 13.0}, "conductivity_over_the_bulk's_if_all_states_had_one_lifetime": 0.684}, "[001]": {"in_quanta_of_2e2_over_h_per_nm_of_width": 14.4, "per_area_of_the_cross_section_per_fOhm_m2": 0.657, "the_bulk's_per_fOhm_m2": 0.661, "over_the_bulk's": 0.993, "quanta_with_the_chemical_potential_shifted_by_eV": {"-0.2": 14.4, "-0.1": 15.0, "+0.1": 14.1, "+0.2": 13.8}, "conductivity_over_the_bulk's_if_all_states_had_one_lifetime": 0.684}}, "density_of_states_at_the_chemical_potential_per_eV_and_atom_of_the_conductor": 0.409, "the_bulk's_density_of_states": 0.302}}, "agreement_on_the_conductance_per_area": {"[011]": {"range_across_methods_as_percent_of_their_mean": 15, "it_is": "above the bulk's in some methods, and below it in others"}, "[001]": {"range_across_methods_as_percent_of_their_mean": 19, "it_is": "within 3% of the bulk's in at least one method"}}, "inside_the_film": {"about": "In r²SCAN. The shares of the conductance along [011] weigh each state by its projections on the atoms' spheres, which favour d orbitals.", "layers": 11, "spacings_of_the_top_layers_in_the_bulk_and_here_A": [[1.501, 1.474], [1.501, 1.505], [1.501, 1.504]], "percent_of_the_conductance_by_layer_from_the_top": [["Al2", 11.2], ["Au", 10.8], ["Al2", 6.6], ["Au", 10.4], ["Al2", 5.9], ["Au", 10.2], ["Al2", 5.9], ["Au", 10.4], ["Al2", 6.6], ["Au", 10.8], ["Al2", 11.2]]}, "structure_in_r²SCAN": {"repeat_A": [[4.2457, 0.0, 0.0], [0.0, 4.2457, 0.0]], "currents'_directions": {"[011]": [1.0, 0.0, 0.0], "[001]": [0.707, 0.707, 0.0]}, "atoms_A": [["Al", 2.123, 0.0, 7.504], ["Al", 4.246, 2.123, 7.504], ["Au", 4.246, 0.0, 8.978], ["Al", 4.246, 2.123, 10.483], ["Al", 2.123, 0.0, 10.483], ["Au", 2.123, 2.123, 11.987], ["Al", 2.123, 0.0, 13.518], ["Al", 4.246, 2.123, 13.518], ["Au", 4.246, 0.0, 15.0], ["Al", 4.246, 2.123, 16.482], ["Al", 2.123, 0.0, 16.482], ["Au", 2.123, 2.123, 18.013], ["Al", 2.123, 0.0, 19.517], ["Al", 4.246, 2.123, 19.517], ["Au", 4.246, 0.0, 21.022], ["Al", 4.246, 2.123, 22.496], ["Al", 2.123, 0.0, 22.496]]}, "run_times": ["r²SCAN relaxation of a bulk crystal, in VASP, 4 runs (1 to 3 atoms): 12 to 55 s each on 16 vCPUs (AMD EPYC, Intel Xeon).", "r²SCAN bands of a bulk crystal, in VASP (3 atoms): 250 s on 32 vCPUs (AMD EPYC).", "PBEsol relaxation of a bulk crystal, in VASP, 4 runs (1 to 3 atoms): 6 to 22 s each on 16 vCPUs (AMD EPYC, Intel Xeon).", "PBEsol bands of a bulk crystal, in VASP (3 atoms): 193 s on 32 vCPUs (AMD EPYC).", "RPBE relaxation of a bulk crystal, in VASP, 4 runs (1 to 3 atoms): 6 to 20 s each on 16 vCPUs (AMD EPYC, Intel Xeon).", "RPBE bands of a bulk crystal, in VASP (3 atoms): 157 s on 32 vCPUs (AMD EPYC).", "PBEsol bands with spin–orbit coupling of a bulk crystal, in VASP (3 atoms): 761 s on 32 vCPUs (Intel Xeon).", "PBEsol relaxation of a film, in VASP, 2 runs (17 atoms): 147 to 560 s each on 16 vCPUs (AMD EPYC, Intel Xeon).", "r²SCAN relaxation of a film, in VASP (17 atoms): 560 s on 16 vCPUs (AMD EPYC).", "r²SCAN single point of a film, in VASP, 2 runs (17 atoms): 793 to 1,126 s each on 16 vCPUs (AMD EPYC, Intel Xeon).", "r²SCAN bands of a film, in VASP (17 atoms): 5,850 s on 16 vCPUs (AMD EPYC).", "r²SCAN single point of a bulk crystal, in VASP, 2 runs (1 to 3 atoms): 20 to 73 s each on 16 vCPUs (AMD EPYC, Intel Xeon).", "PBEsol bands of a film, in VASP (17 atoms): 2,314 s on 16 vCPUs (Intel Xeon).", "PBEsol single point of a bulk crystal, in VASP, 2 runs (1 to 3 atoms): 5 to 31 s each on 16 vCPUs (AMD EPYC).", "RPBE bands of a film, in VASP (17 atoms): 2,600 s on 16 vCPUs (AMD EPYC).", "RPBE single point of a bulk crystal, in VASP, 2 runs (1 to 3 atoms): 37 to 40 s each on 16 vCPUs (AMD EPYC, Intel Xeon).", "PBEsol bands with spin–orbit coupling of a film, in VASP (17 atoms): 11,128 s on 16 vCPUs (Intel Xeon)."]}